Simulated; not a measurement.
{"formula": "Hg2CdO2(SeO4)", "space_group": "P-1", "property": "refractive index and optical absorption", "method": {"name": "r²SCAN by independent particles, moved to HSE06's gap, without excitons, local fields, phonons or spin–orbit coupling", "program": "dft", "known_error": "In our tests on 54 crystals with direct gaps over 1.2 eV, it missed the refractive index measured below the gap by 3% on average, while Abbe numbers were about a quarter too high, and absorption near the edge was often only half the measured."}, "notes": ["Local fields, which are strong in a molecule or a molecular ion, would lower the index most along its bonds, and can halve the birefringence. If p, d or f levels of Hg form a band edge, spin–orbit coupling mixes them, which can brighten a weak or forbidden transition, though not one that parity forbids, and can shrink the spread between polarisations.", "The onsets share the error of HSE06's gap. In our tests on 31 oxides and halides of Zn, Cd, Ga, In, Ge, Sn or Sb, HSE06's gap was nearly always narrower than the measured one, by 0.55 eV on average.", "The remaining notes are on the crystal's structure and ground state.", "The gap of an oxide of Zn, Cd, In or tetravalent Sn in r²SCAN is often half the real one."], "values": {"refractive_index_at_long_wavelengths": 1.96, "electronic_permittivity": 3.82, "refractive_index_at_589_nm": 2.0, "refractive_index_at_589_nm_by_polarisation": {"at 26° from c": 1.91, "nearly perpendicular to the ac plane": 2.0, "at 4° from a": 2.1}, "birefringence_at_long_wavelengths": 0.175, "birefringence_at_589_nm": 0.192, "abbe_number": null, "onset_of_direct_absorption_at_1_per_μm_eV": 3.62, "onset_above_band_gap_eV": 0.94, "onset_of_direct_absorption_at_10_per_μm_eV": 4.74, "direct_absorption_at_589_nm_per_μm": 0, "efficiency_of_an_ideal_solar_cell_0.5_μm_thick_by_direct_absorption_percent": 1.3}, "structure": {"cell": {"a": 6.917, "b": 7.197, "c": 7.535, "alpha": 74.8, "beta": 68.01, "gamma": 64.23}, "sites": [["Hg", "2i", 0.1555, 0.3569, 0.2951], ["Hg", "2i", 0.3421, 0.6407, 0.7048], ["Cd", "2i", 0.3336, 0.1364, 0.7119], ["Se", "2i", 0.2026, 0.8683, 0.185], ["O", "2i", 0.0595, 0.0735, 0.6707], ["O", "2i", 0.1505, 0.4784, 0.7403], ["O", "2i", 0.2249, 0.081, 0.0437], ["O", "2i", 0.2746, 0.6776, 0.0651], ["O", "2i", 0.3644, 0.793, 0.3261], ["O", "2i", 0.4493, 0.1989, 0.3628]], "relaxed_in": "r²SCAN", "starting_structure": "a measured one from the Crystallography Open Database"}, "ground_state": {"method": "r²SCAN", "program": "dft", "energy_above_hull_meV_per_atom": 0, "magnetic_order": "none"}, "notes_on_the_results": {"notes": ["Every transition is moved up by 1.12 eV, which makes the least direct gap 2.75 eV, as in HSE06. The band gap in HSE06 is 2.68 eV, and without phonons nothing is absorbed between the two.", "The transition across r²SCAN's least direct gap, at Γ, is forbidden or nearly so: its Kane energy 2|p|²/m is under 0.01 eV. The first transition at that point whose mean Kane energy is 1 eV or more lies 1.74 eV higher.", "Direct absorption that is under 1 per μm, but can still matter in a thick piece, begins at the least direct gap of 2.75 eV.", "Some polarisation reaches 1 per μm at 3.46 eV, and at 3.89 eV all of them do, a spread of 0.43 eV. The first polarisation lies at 42° from c and the last at 14° from a, 88° apart.", "Up to 10 eV, the mean ε₂, smoothed, has a peak of 3.7 at 7.0 eV.", "The mean index rises by 0.0390 from 656 to 486 nm, for an Abbe number of 25.8, which doesn't count, since the crystal absorbs at or near those wavelengths.", "Sunlight (AM1.5G) offers 4.2 mA/cm² above the band gap of 2.68 eV, of which a film 500 nm thick on a mirror, with no reflection at its front, absorbs 0.6 by direct transitions. With only the radiative loss of a perfect absorber with that gap, a film's efficiency would be 1.3%."]}, "run_times": {"this_property": ["HSE06 single point with band energies (20 atoms, 36 k-points, bands at 5 k-points): 59 s on 16 vCPUs (AMD EPYC).", "r²SCAN single point with independent-particle optics, 2 runs (20 atoms, 4×4×4 k-mesh): 19 s (1 k-point for the optics, 30 empty bands) and 5.3 min (65 empty bands) on 16 vCPUs (AMD EPYC).", "Together these used 1.8 vCPU-hours."]}}